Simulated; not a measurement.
{"formula": "RbYS2", "space_group": "R-3m", "property": "point defect", "of": {"defect": "F on S's site"}, "method": {"name": "HSE06 supercell at one k-point, with the atoms held where r²SCAN+rVV10 left them after a search in PBEsol, and corrected for its size", "program": "VASP 6.6.1, with our DFT code for the band gap and the permittivities, and pydefect 0.10.1 for the correction"}, "notes": ["Charges from +1 to −1 were calculated, in a supercell of 48 atoms whose images lie 11.4 Å apart. There, at one mean-value k-point, away from Γ, VASP relaxed ten defect structures with PBEsol, and then, with r²SCAN+rVV10, the best at each charge that the defect held. A relaxation stops, often at its first step in the second functional, once it is predicted to gain under 4 meV more in the first or 8 meV in the second, and that gain is counted. One that runs out of steps may have up to 50 meV left. The size correction (after Kumagai and Oba) uses a static permittivity of 7.2 to 12.4 by axis.", "Only the nearest neighbours are listed, so longer bonds may be left out.", "The remaining notes are on the crystal's structure and ground state.", "The gap in r²SCAN+rVV10 is typically 20 to 30% too narrow, by our tests."], "caution": "Some of these results are doubtful; see the notes after them.", "values": {"host_band_gap_eV": 3.27, "stable_charges": [1, 0], "transition_levels": [{"charges": "+1/0", "above_valence_band_eV": 3.2, "below_conduction_band_eV": 0.07, "kind": "shallow donor"}]}, "structure": {"cell": {"a": 4.046, "c": 22.828}, "sites": [["Rb", "3a", 0, 0, 0], ["Y", "3b", 0, 0, 0.5], ["S", "6c", 0, 0, 0.2313]], "relaxed_in": "r²SCAN+rVV10", "starting_structure": "a measured one from the Crystallography Open Database"}, "ground_state": {"method": "r²SCAN+rVV10", "program": "our DFT code", "energy_above_hull_meV_per_atom": 0, "magnetic_order": "none"}, "notes_on_the_results": {"notes": ["VASP then ran HSE06 on two of the defect's structures and on the perfect cell, with the atoms held. Those are the states that were stable in r²SCAN or might become so, and the hybrid hasn't tested any other charge. The valence-band top is the perfect cell's highest level, moved by r²SCAN's step from its k-point to the true top, and the gap of 3.3 eV is HSE06's by our DFT code.", "As the Fermi level rises through the gap, the defect's charge goes from +1 to 0. (+1/0) is shallow: no deeper state of its electron was found, and a hydrogen-like model with a calculated band mass of 0.54 free-electron masses binds it by roughly 0.069 eV. No negative state was found to be stable in the gap.", "Counting from the valence-band top, the study from r²SCAN+rVV10's energies, in the same gap, has (+1/0) shallow, about 0.069 eV from the conduction-band bottom by a hydrogen-like model.", "At a charge of +1, it has 3 Y at 2.51 Å, where S had 3 Y at 2.76 Å and 3 Rb at 3.30 Å (of which 3 Rb are now 3.77 Å away), and lies 0.6 Å off the site.", "In HSE06 some of the charge is in a band at a charge of 0, so that state is left out.", "At a charge of −1 the extra electrons spread widely from each of the search's usual starting structures that settled in PBEsol, whose conduction band lies too low. So four distorted starting structures were relaxed again at a k-point where that band lies 0.25 eV higher. None gave a settled structure with those electrons localised in the gap. A DX centre isn't ruled out.", "These further numbers aren't settled. A state at a charge of 0 isn't counted, since some of the charge is in a band. If it is counted, then by HSE06's own states, at +1 and 0, (+1/0) lies 0.01 eV below the conduction-band bottom. The energy of so spread an electron depends on the cell. At its one k-point, the perfect crystal's lowest empty level lies 0.26 eV above the conduction-band bottom, and the electron gains up to 0.10 eV by exchange with itself.", "A shallow level's depth isn't the hybrid's own, since the model takes its mass and permittivity from the study in r²SCAN. HSE06 often makes so wide a gap too narrow, by a few tenths of an eV or, in the widest, by over 2 eV, so levels may lie further from one edge or both than is given, and one just inside the true gap may be missed."], "on_the_method": {"known_error": "Twenty donors' levels were 0.13 eV from measured ones on average, but the eight deeper than 0.1 eV were 0.3 off and the worst 1.2."}}, "run_times": {"this_property": ["Our DFT code, r²SCAN single point, 2 runs (4 atoms): 4 s (100 k-points) and 6 s (392 k-points) on 4 vCPUs (AMD EPYC).", "Our DFT code, r²SCAN single point with band energies, 2 runs (4 atoms, 100 k-points): 4 s (bands at 8 k-points) and 6 s (bands at 68 k-points) on 4 vCPUs (AMD EPYC).", "Our DFT code, HSE06 single point (4 atoms, 100 k-points): 10 s on 16 vCPUs (AMD EPYC).", "Our DFT code, r²SCAN single point with band energies (4 atoms, 196 k-points, bands at 4 k-points): 5 s on 4 vCPUs (AMD EPYC).", "Our DFT code, r²SCAN DFPT Γ-point phonons, permittivity and Born charges with their ground state (4 atoms, 100 k-points, further k-points of its own for the field's response): 23 s on 4 vCPUs (AMD EPYC).", "pydefect, finite-size charge corrections, 10 runs: 2 to 3 s each on 4 vCPUs (AMD EPYC), summing to 21 s.", "Its runs, timed or not, include those on the perfect crystal, and the semilocal search for the defect's structures."]}}